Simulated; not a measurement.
{"formula": "WSe2", "space_group": "P6_3/mmc", "property": "point defect", "of": {"defect": "C on Se's site"}, "method": {"name": "r²SCAN+rVV10 supercell at one k-point, searched from several starting structures in PBEsol, corrected for its size, and set against HSE06's band edges, with the energies of the states that are stable or nearly so from a larger supercell of 114 atoms", "program": "VASP 6.6.1, with our DFT code for the band edges and the permittivity, and pydefect 0.10.1 for the correction", "known_error": "This sort of defect wasn't checked systematically, but donors' levels deeper than 0.1 eV were 0.4 eV from measured ones on average, and anion vacancies' 0.6 eV; formation energies were 0.5 eV off for Schottky and Frenkel pairs, nearly all in halides, and a like calculation of neutral oxygen vacancies was 0.8 eV off; those tests had no larger supercell."}, "notes": ["Charges from 0 to −2 were calculated, in a supercell of 54 atoms whose images lie 9.9 Å apart. There, at one mean-value k-point, away from Γ, VASP relaxed nine defect structures with PBEsol, and then, with r²SCAN+rVV10, the best at each charge that the defect held. A relaxation stops, often at its first step in the second functional, once it is predicted to gain under 4 meV more in the first or 8 meV in the second, and that gain is counted. One that runs out of steps may have up to 50 meV left. The size correction (after Kumagai and Oba) uses a static permittivity of 6.4 to 14.6 by axis.", "The remaining notes are on the crystal's structure and ground state.", "The gap in r²SCAN+rVV10 is typically 20 to 30% too narrow, by our tests."], "caution": "Some of these results are doubtful; see the notes after them.", "values": {"host_band_gap_eV": 1.5, "stable_charges": [0, -1], "further_charges_may_be_stable": true, "transition_levels": [{"charges": "0/-1", "above_valence_band_eV": 0.8, "below_conduction_band_eV": 0.7}], "formation_energy_with_fermi_level_at_valence_band_top_eV": {"0": 2.45, "-1": 3.24, "-2": 5.2}, "formation_energy_with_fermi_level_in_mid_gap_eV": 2.45, "growth_for_these_energies": {"favours_the_defect": "most", "chemical_potentials_from_elements_at_0_K_eV": {"C": 0.0, "Se": -0.71}, "in_equilibrium_with": ["elemental C", "solid WC from the Materials Project"]}, "unpaired_electrons": {"0": 0, "-1": 1}, "capture_of_a_carrier": {"charge_before": -1, "captures": "hole", "zero_phonon_line_eV": 0.8, "relaxation_energy_eV": 0.05, "mean_phonon_energy_meV": null, "huang_rhys_factor": null, "classical_barrier_to_nonradiative_capture_eV": null, "emission_peak_if_radiative_eV": 0.75, "emission_width_at_300_K_eV": 0.12}}, "structure": {"cell": {"a": 3.3, "c": 13.149}, "sites": [["W", "2c", "1/3", "2/3", 0.25], ["Se", "4f", "1/3", "2/3", 0.6233]], "relaxed_in": "r²SCAN+rVV10", "starting_structure": "a measured one from the Crystallography Open Database"}, "ground_state": {"method": "r²SCAN+rVV10", "program": "our DFT code", "energy_above_hull_meV_per_atom": 0, "magnetic_order": "none"}, "notes_on_the_results": {"notes": ["Aligned by the mean electrostatic potential, HSE06's valence-band top lies 0.18 eV below r²SCAN+rVV10's, and its conduction-band bottom 0.20 eV above r²SCAN+rVV10's, whose gap is 1.12 eV with the supercell's settings. These values leave out spin–orbit coupling, which narrows the ground state's gap by 0.08 eV. Unless it is said below, a deep level stays put while those edges move, so its depth changes by that edge's shift.", "With r²SCAN+rVV10, VASP also relaxed the states that are stable or nearly so in a larger supercell, of 114 atoms whose images lie 14.4 Å apart, and corrected them likewise. That changed their energies by +0.03 eV at 0 and −0.05 eV at −1. The results include those changes, while the structures, the relaxation that follows a capture and any other state's energy are the first cell's. Counting from the valence-band top, the first cell alone gave (0/−1) at 0.87 eV.", "At a charge of −1, with one unpaired electron and 57% of the atoms' spin on one C and two W, it has 3 W at 2.04 Å, where Se had 3 W at 2.53 Å, and lies 0.7 Å off the site. At a charge of 0, it has 3 W at 2.01 to 2.04 Å, where Se had 3 W at 2.53 Å, and lies 0.8 Å off the site.", "At a charge of −1 the defect can capture a hole from the valence-band top, which frees 0.80 eV. The atoms then move, by 1.1 amu^½ Å in mass-weighted distance, and give 0.05 eV to phonons, so the emission peaks at 0.75 eV. They relax too little within the cell for the phonons' energy to be told from noise, but by a classical estimate the band is 0.12 eV wide at half its height at 300 K. As it came, that energy is 54 meV, for a Huang–Rhys factor of 0.9, which is only for information. The two states' parabolas cross 2.9 eV up, which is the classical barrier to capture without light. Any error in HSE06's gap passes into these energies. With so little relaxation the barrier can't be told from noise either. In our tests in GaN, this method's emission peaks were 0.15 to 0.9 eV too low.", "No run was made at a positive charge, since the search stops where PBEsol shows no level of the defect's own for more holes, so such a state isn't ruled out.", "At a charge of −2, where it isn't stable, the last carriers may be the band's own, which only so small a cell holds near the defect. Only the nearest neighbours are listed, so longer bonds may be left out.", "The functionals r²SCAN+rVV10, HSE06 and DD-RSH-CAM agree that this defect can turn negative (an acceptor level), and that it is stable at a charge of 0 and −1. A level counts here however deep it is, and needn't dope the crystal. Further charges may be stable in each. The one level that can be compared is (0/−1): r²SCAN+rVV10, HSE06 and DD-RSH-CAM put it 53%, 58% and 61% of the way up their gaps, and differ by 8% of the gap. These results aren't independent: each hybrid starts from r²SCAN+rVV10's structures and spins and tries no other charge, and r²SCAN+rVV10 takes HSE06's band edges.", "Across a series of dopants on Se's site in this crystal, r²SCAN+rVV10 and HSE06 mostly agree on the trend of the levels that both give as values. Among 6 dopants, 19 pairs of those levels have the same charges and lie at least 5% of the gap apart in some functional, and both put 18 of these pairs in the same order. That leaves out any level that one of them doesn't settle, on which they may agree less. On whether a dopant can turn positive, negative, both or neither anywhere in the gap, they agree for 8 of the 8 whose stable charges both give. DD-RSH-CAM has too few of those levels to be compared."]}, "run_times": {"this_property": ["Our DFT code, r²SCAN single point, 2 runs (6 atoms): 4 s (363 k-points) and 6 s (98 k-points) on 4 vCPUs.", "Our DFT code, r²SCAN single point with band energies, 3 runs (6 atoms): from 4 s (98 k-points, bands at 27 k-points) to 15 s (243 k-points, bands at 4 k-points) on 4 vCPUs, summing to 28 s.", "Our DFT code, HSE06 single point with band energies (6 atoms, 128 k-points, bands at 3 k-points): 21 s on 16 vCPUs (AMD EPYC).", "Our DFT code, r²SCAN DFPT Γ-point phonons, permittivity and Born charges with their ground state (6 atoms, 128 k-points, further k-points of its own for the field's response): 44 s on 4 vCPUs (AMD EPYC 9R45).", "pydefect, finite-size charge corrections, 8 runs: 2 to 4 s each on 4 vCPUs, summing to 18 s.", "Its runs, timed or not, include those on the perfect crystal, and any on an element, but not those behind its hull of competing phases."]}}